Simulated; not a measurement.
{"formula": "Co6NiP4", "space_group": "P-6m2", "property": "orbital make-up of the electronic states", "method": {"name": "r²SCAN, with Löwdin's projections of the states", "program": "our DFT code", "known_error": "In our tests on 61 crystals, our DFT code and VASP agreed within 0.05 eV on a centre and 1 point on a share nine times in ten, but another choice of orbitals often changes a share by 10 to 60% of itself, and typically moves a centre by 0.1 eV, or by 0.3 for an early metal's d and 0.7 for a metal's p."}, "notes": ["Our DFT code projects the states on free atoms' orbitals, made orthogonal by Löwdin's method, and our own script averages over energy, so counts and shares are approximate.", "A shell's centre is the mean energy of the middle 80% of its filled states, over all its element's atoms, and its marks are the means around their 10% and 90% points. Its count includes its share of the bonds, so a formally empty shell has one too.", "Energies are from the Fermi level, and states are counted down to −12 eV, or −17 for P 3p. A shell may have gaps between its marks, so its centre is a mean and needn't be a level. Weight in a distant band can pull a mark far out, and the centre too.", "Densities of states are of both spins, and are converged to about 5%, except beside narrow peaks and in dips. Those at the Fermi level are averaged over about 0.1 eV, so beside a steep edge they take in its tail.", "The rest of the states lies in shells that aren't named, such as most elements' outer s, or in no orbital, as between the atoms. Most metals' empty p shells aren't projected on, so their neighbours' counts and shares take in part of that weight.", "The remaining notes are on the crystal's structure and ground state.", "r²SCAN puts the magnetic metals Cr, Fe and Co too low in energy beside many of their compounds, so one that has been made can seem unstable, most of all where that element is among its competing phases.", "r²SCAN can give a metal moments that are too large, or that the real one lacks, and can choose the wrong order."], "caution": "The crystal's structure or ground state is in some doubt; see the notes after the results.", "structure": {"cell": {"a": 6.524, "c": 3.205}, "sites": [["Co", "3j", 0.5367, 0.4633, 0], ["Co", "3k", 0.197, 0.803, 0.5], ["Ni", "1a", 0, 0, 0], ["P", "1c", "1/3", "2/3", 0], ["P", "3k", 0.8223, 0.1777, 0.5]], "relaxed_in": "r²SCAN", "starting_structure": "a calculated one from the Alexandria database"}, "values": {"filled_shells": {"Co 3d": {"electrons_per_atom": 8.0, "centre_eV": -2.1, "lower_mark_eV": -4.9, "upper_mark_eV": -0.6}, "Ni 3d": {"electrons_per_atom": 8.9, "centre_eV": -1.47, "lower_mark_eV": -3.5, "upper_mark_eV": -0.6}, "P 3p": {"electrons_per_atom": 3.7, "centre_eV": -5.46, "lower_mark_eV": -7.6, "upper_mark_eV": -2.6}}, "states_at_the_fermi_level_per_eV_per_atom": 0.38, "mean_states_per_eV_per_atom_in_ranges_from_the_fermi_level": {"−1.5 to 0 eV": 1.61, "−0.3 to 0 eV": 0.77, "0 to 0.3 eV": 0.23, "0 to 1.5 eV": 0.38}, "shares_at_the_fermi_level_percent": {"Co 3d": 79, "P 3p": 10, "Ni 3d": 5, "the rest": 5}, "states_at_the_fermi_level_per_eV_per_atom_of_its_element": {"Co 3d": 0.56, "Ni 3d": 0.23, "P 3p": 0.1}}, "ground_state": {"method": "r²SCAN", "program": "our DFT code", "energy_above_hull_meV_per_atom": 44, "magnetic_order": "antiferromagnetic", "kind_of_order_is_decided_in_this_method": false}, "notes_on_the_results": {"notes": ["Within 1.5 eV of the Fermi level the density of states, per eV and atom and averaged over about 0.1 eV, is highest (2.60) at −1.10 eV. It stays above half of that from −1.48 to −0.58 eV. Within 1.5 eV of the Fermi level it is lowest (0.19) at +0.30 eV.", "The remaining notes are on the crystal's structure and ground state.", "The magnetic order is undecided, since the lowest states are too close to rank with confidence."]}, "run_times": {"this_property": ["Our DFT code, r²SCAN single point with density of states (22 atoms, 7×7×7 k-mesh, 12×12×12 k-mesh for the density of states, spin-polarised): 3.4 min on 16 vCPUs (AMD EPYC)."]}}